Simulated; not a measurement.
{"formula": "SrAg2Zn", "space_group": "Cmcm", "property": "optical response and colour of a metal", "method": {"name": "r²SCAN", "program": "dft", "known_error": "In our tests on 21 metals, its reflectance near 633 nm missed the measured one by 4 percentage points in the median, but by 19 to 28 in copper, TiN and AuAl₂, and in an earlier test by 38 in VN."}, "notes": ["The spectrum is that of independent particles, without local fields or spin–orbit coupling. The free electrons' damping isn't calculated, but taken as 0.1 eV. The transitions between bands are smeared by 0.1 eV, and their lifetimes, which would smooth peaks and dips, are left out.", "A reflectance is a flat surface's at normal incidence, and the colour is that of its mirror reflection in daylight. They and ε are means over polarisations. The film is free-standing and has that mean ε, and the sunlight is AM1.5G. The sphere is far smaller than the wavelength, and a value for a range is a mean over photon energy.", "r²SCAN puts the filled d bands of Ag too high, so any transitions from them begin too low, in a true metal by some tenths of an eV.", "The lowest plasmon is taken as the first energy at which ε₁ rises through zero with an ε₂ under 2, or under 5 if that zero is sharp. The strongest peak of energy loss can lie far higher."], "values": {"unscreened_plasma_energy_of_free_electrons_eV": 4.5, "least_unscreened_plasma_energy_over_polarisations_eV": 4.3, "polarisation_of_plasmon_and_onset": "none, as they are those of the mean ε", "lowest_plasmon_eV": 4.31, "interband_onset_eV": null, "width_of_clear_window_above_plasmon_eV": 0.0, "reflectance_percent": {"450 nm": 73, "550 nm": 77, "633 nm": 74, "650 nm": 73}, "permittivity_at_633_nm": {"ε1": -15, "ε2": 13}, "interband_ε2": {"0.5 eV": 106, "0.75 eV": 52, "1 eV": 33, "1.25 eV": 25, "1.5 eV": 20, "2 eV": 12, "3 eV": 3.1, "5 eV": 3.0}, "plasmonic_quality_−ε1/ε2_at_633_nm": 1.2, "colour_CIELAB": {"L*": 90, "a*": -1, "b*": 2, "C*": 2}, "sunlight_absorbed_by_an_opaque_piece_percent": 24, "daylight_through_a_10_nm_film_percent": 37, "width_of_hyperbolic_range_eV": 0.0, "absorption_of_a_small_sphere_in_water_um2_per_um3": {"400 to 700 nm": 26, "700 to 1350 nm": 4.1}, "mean_interband_ε2_from_800_to_2500_nm": 43}, "structure": {"cell": {"a": 4.372, "b": 19.057, "c": 4.545}, "sites": [["Sr", "4c", 0, 0.1055, 0.25], ["Ag", "4c", 0, 0.4596, 0.25], ["Ag", "4c", 0, 0.7489, 0.25], ["Zn", "4c", 0, 0.3234, 0.25]], "relaxed_in": "r²SCAN", "starting_structure": "a calculated one from the Alexandria database"}, "ground_state": {"method": "r²SCAN", "program": "dft", "energy_above_hull_meV_per_atom": 26, "magnetic_order": "none"}, "notes_on_the_results": {"notes": ["The free electrons' plasma energy is 4.50 eV (4.6 along a, 4.3 along b and 4.6 along c). With the transitions between bands, the lowest plasmon lies at 4.31 eV, where the mean ε₁ rises through zero and ε₂, with the free electrons' part, is 1.9. By axis, the lowest plasmons are: none under 8 eV (a zero at 4.51 eV is too damped) along a, 4.29 eV along b and 4.23 eV along c.", "Up to 8 eV, the mean ε₂ of the transitions between bands has a local peak of 3.8 at 5.6 eV. It is already over 1 at 0.3 eV, the lowest energy that is looked at, so no onset is given. It is over 1 at the plasmon, so no clear window, in which it would stay under 1, opens there.", "At 633 nm, by axis, ε is −13 + 13i along a, −18 + 9.5i along b and −13 + 15i along c. Depending on the polarisation, it reflects 71% along a, 82% along b and 70% along c, a contrast of 12 points.", "Between 0.5 and 5 eV, a small sphere of it in water absorbs with its most prominent peak at 3.44 eV, where its cross-section for each volume is 188 μm² per μm³ and ε is −3.1 + 1.2i for the polarisation that absorbs most. The sphere's plasmon needs ε₁ near −3.5 and a small ε₂.", "From 5.56 eV to 6.21 eV, ε₁ is negative for one polarisation and positive for another, and that is the widest of several such stretches. But to count as hyperbolic it has to be larger in size than ε₂ in both, and no such range is 0.05 eV wide. Within that stretch it comes nearest at 5.75 eV, where ε is 0.37 + 3.3i along a, −0.10 + 4.3i along b and −0.41 + 3.5i along c."]}, "run_times": {"this_property": ["r²SCAN single point with independent-particle optics (8 atoms, 320 k-points, 160-point k-mesh for the optics, 126 bands, k·p interpolation between the k-points): 2.3 min on 4 vCPUs (Intel Xeon)."]}}